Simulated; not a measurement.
{"step": "Mo(acac)3* → Mo(acac)2* + acac*", "covered_by": "CH3*, 8 in the cell, or 4.6 a nm²", "abbreviations": {"acac": "acetylacetonate, C5H7O2"}, "face": "Mo(110)", "about": "Part of a network of reactions for the thermal atomic layer deposition of Mo on itself. The slab was cut from the crystal at rev-vdW-DF2's lattice (a = 3.149 Å), and is 6.7 Å thick, with its lowest 50% of atoms held. In rev-vdW-DF2's tests of this slab with Cl, CO and an adatom, a finer k-mesh than the energies' moved an energy of adsorption by up to 0.03 eV (1.5%), a wider cell (where the site was the same) by 0.02 eV (0.8%), and more held layers by 0.02 eV (0.9%), where the percentages are of those energies' mean size. ", "method": "Plane-wave PAW DFT in our DFT code. rev-vdW-DF2 made the structures and vibrations, from starts that learned potentials proposed, and r²SCAN+rVV10, optB88-vdW and RPBE are single points on those structures. optB88-vdW is close kin to rev-vdW-DF2, so their agreement shows little. RPBE has no dispersion, so it binds large fragments too weakly, to the slab and to each other. A star marks what is adsorbed. Energies are electronic, with no zero-point energy unless they say so. PET-MAD ran with D3 dispersion. The slab is Mo100, with its lowest 50 atoms held, in a cell of 1.75 nm² by 27.5 Å, with a dipole correction. Its k-mesh is 2×2 shifted for structures and 3×3 for energies, which are extrapolated from a Gaussian smearing of 0.2 eV. Each energy had a search for lower electronic states. rev-vdW-DF2's also tested for a magnet, and the other methods have spin only where it found one. In a bond or a structure the slab's atoms are marked (s) and the layer's (l), and z is from the slab's highest atom under the layer alone. Atoms count as bonded within 1.22 times the sum of their covalent radii plus 0.1 Å, and hollows of different stacking aren't told apart. Wavenumbers are with the slab held still, so by the reduced mass the stretch of a bond to one of its atoms is too low, by up to about half where that atom is much the lighter. The layer is held still too, so the stretch of a heavy atom's bond to one of its light atoms can be several times too low. The layer's copies are spectators, and whatever the equation names is added to them. Every structure has that same count, which stay whole on the slab but are arranged anew, and its energy is taken against the layer alone, as its own search arranged it, which needn't be the lowest way. What is added can squeeze the spectators into the rest of a small cell, which can cost more than on a wide face at this coverage. Only a metal atom that is added, bare or in a complex, may bond to spectators, and not if one of its ligands is their like. Any other bond to one counts as another species, and so as another step. Whether such a layer would form, or last at a process's temperature, isn't tested here. Each reactant and product is at its lowest found, in a cell of its own with the whole layer. But Mo(acac)3* was sought by landing the free molecule, so a lower form may lie behind a barrier. A path may pass through such a form, and the values still count from the given one.", "the_layer_alone_in_rev-vdW-DF2": {"copies_by_their_bonds": {"C to 3 Mo": 8}}, "search": "The learned potential PET-MAD began 32 scans, tried tops in 160 further arrangements of the spectators, and refined the lowest. DFT tried 3 of its lowest paths, and a lower one may exist. Moves between sites, of the spectators too, are taken to be faster than the step.", "known_errors": ["Against 15 barriers of small molecules on Ru, Rh, Ir and NiAl, derived from measurements (three are those of functionals that match molecular beams, one of them RPBE), the mean absolute error was 0.41 eV (46% of the mean size) in rev-vdW-DF2, 0.50 (55%) in r²SCAN+rVV10, 0.35 (39%) in optB88-vdW and 0.16 (18%) in RPBE. On average rev-vdW-DF2 put the 7 from the gas 0.56 eV (77%) too low, the 5 splittings on the surface 0.29 eV (31%) too low and the 3 recombinations 0.28 eV (22%) too high. In rev-vdW-DF2, 29 differences between them of over 0.2 eV (0.87 on average) were 58% off, and 86% had the right sign. So rev-vdW-DF2 missed our pass mark (0.2 eV and 25%, with differences under 50% off and 85% right in sign). RPBE met it. Trends between faces are barely tested. No measured case had a halogen, a precursor or a large ligand, or was on Mo or a silicide.", "In all 26 whole reactions that were checked against tabulated enthalpies (of metal halides, carbonyls and RuO₄), all four methods put the way from the gaseous precursor to the film too far uphill, by a mean 1.6 to 1.9 eV a molecule (47% to 57% of the mean size). Their spread doesn't show this error, and how it's shared among the steps is unknown.", "That check is of clean faces. Among spectators only two values were checked, water's binding among O on Ru and CO's barrier to burning among O on Rh (with 0.44 of a layer, against the measured 0.5), and the mean absolute error was 0.18 eV (20% of the mean size) in rev-vdW-DF2, 0.33 (37%) in r²SCAN+rVV10, 0.18 (21%) in optB88-vdW and 0.27 (30%) in RPBE. These are too few for a pass.", "A lower arrangement may exist. A fragment that is no step's reactant has seldom had such a start.", "Of 161 random states and tops on covered faces, a search twice as long from another seed found one lower by over 0.1 eV for 29 (18%), by 1.12 eV at most, and only a higher one for 25. It found one for 1 of the 2 that had none.", "In 14 random cases with no spin in the narrower cells, VASP's r²SCAN+rVV10 gave the saddles' heights over their two ends within 0.008 eV of this program's on average (1.0% of their mean size), and 0.04 eV at worst."], "outcome": "The top is a saddle that was converged on DFT's forces, with a negative curvature along its mode. DFT relaxations from its two sides gave the structures before and after it. Those could stop at 0.05 eV/Å, so either may be a shelf and no true minimum.", "top_above_the_reactants_eV": {"covered": {"rev-vdW-DF2": 1.49, "r²SCAN+rVV10": 1.56, "optB88-vdW": 1.44, "RPBE": 1.6, "range": "0.16 eV, 11% of their mean size (0.12 eV without RPBE)"}, "clean": {"rev-vdW-DF2": 1.02, "r²SCAN+rVV10": 1.27, "optB88-vdW": 0.94, "RPBE": 1.58}}, "top_above_the_free_molecule_eV": {"covered": {"rev-vdW-DF2": -1.89, "r²SCAN+rVV10": -1.97, "optB88-vdW": -2.03, "RPBE": 3.6, "range": "5.63 eV, 237% of their mean size (0.14 eV without RPBE)", "signs": "differ, but only by RPBE's"}, "clean": {"rev-vdW-DF2": -5.81, "r²SCAN+rVV10": -6.01, "optB88-vdW": -5.56, "RPBE": -0.41}}, "rise_of_the_top_from_the_clean_face_eV": {"rev-vdW-DF2": 3.92, "r²SCAN+rVV10": 4.05, "optB88-vdW": 3.54, "RPBE": 4.0, "range": "0.51 eV, 13% of their mean size (0.51 eV without RPBE)", "signs": "agree"}, "rates": {"about": "By transition-state theory, at kT/h over the highest in free energy of the top and the two sides, with no tunnelling, diffusion or count of equivalent paths. Where two fragments meet, a constant is per site, and is to be multiplied by both coverages. The adsorbate's atoms vibrate harmonically on a rigid slab, with imaginary modes and those under 50 cm⁻¹ raised to that, which understates the entropy of what is loosely bound. They leave out the layer's own vibrations and the entropy of its arrangements. The products apart have no energy here, so no rise to them is counted.", "°C": [200, 300, 400], "forward": {"rev-vdW-DF2_zero_point_change_to_the_top_eV": -0.05, "rev-vdW-DF2_prefactor_over_the_top_at_300_°C_per_s": "6.6e+12", "log10_rate_constant_per_s": {"rev-vdW-DF2": [-2.5, 0.2, 2.1], "r²SCAN+rVV10": [-3.2, -0.4, 1.6], "optB88-vdW": [-2.0, 0.6, 2.5], "RPBE": [-3.7, -0.8, 1.3], "range": [1.7, 1.4, 1.2], "range_without_RPBE": [1.2, 1.0, 0.9]}}, "from_the_gas": {"about": "Of an ideal gas that is trapped at every collision, and then either leaves or takes this step, on 15 sites a nm². It assumes a free way to where the path begins, which may be a ready hole in the layer, so the real chance may be orders of magnitude lower.", "collisions_per_site_and_s_at_10_Pa": [4100.0, 3700.0, 3400.0], "log10_chance_per_collision_if_the_way_in_is_free": {"rev-vdW-DF2": [0.0, 0.0, 0.0], "r²SCAN+rVV10": [0.0, 0.0, 0.0], "optB88-vdW": [0.0, 0.0, 0.0], "RPBE": [-48.6, -42.1, -37.5], "range": [48.6, 42.1, 37.5], "range_without_RPBE": [0.0, 0.0, 0.0]}}}, "in_rev-vdW-DF2": {"apart": {"Mo(acac)3*": "Mo to 4 Mo; C to 1 Mo (×4); H to 1 Mo (×2); C to 3 Mo (×2); O to 1 Mo (×5)"}, "along_the_path": {"before": {"eV_against_the_top_on_the_structures_mesh": -1.33, "parting_Mo1–O29_Å": 2.08, "bonded": "Mo to 4 Mo; C to 1 Mo (×5); H to 1 Mo (×2); C to 3 Mo (×2); O to 1 Mo (×5)"}, "top": {"eV_against_the_top_on_the_structures_mesh": 0.0, "parting_Mo1–O29_Å": 2.88, "bonded": "Mo to 4 Mo; C to 1 Mo (×3); H to 1 Mo (×2); C to 3 Mo; O to 1 Mo (×4); C to 2 Mo; O to 3 Mo"}, "after": {"eV_against_the_top_on_the_structures_mesh": -0.02, "parting_Mo1–O29_Å": 3.1, "bonded": "Mo to 4 Mo; C to 1 Mo (×3); H to 1 Mo (×2); C to 3 Mo; O to 1 Mo (×4); C to 2 Mo; O to 3 Mo"}}, "at_the_top": {"bonds_to_the_slab_Å": {"Mo1–Mo(s)": [2.54, 2.71, 2.93, 3.05], "C2–Mo(s)": [2.62], "H3–Mo(s)": [2.09], "C6–Mo(s)": [2.53, 2.57, 2.65], "O7–Mo(s)": [2.1], "C8–Mo(s)": [2.27], "C10–Mo(s)": [2.45, 2.67], "O15–Mo(s)": [2.12], "O21–Mo(s)": [2.1], "C24–Mo(s)": [2.3], "H28–Mo(s)": [2.1], "O29–Mo(s)": [2.06, 2.2, 2.35], "O43–Mo(s)": [2.35]}, "own_bonds_Å": {"C2–C6": 1.51, "Mo1–O7": 2.12, "C6–O7": 1.41, "C6–C8": 1.45, "C8–C10": 1.43, "C10–C11": 1.51, "Mo1–O15": 2.04, "C10–O15": 1.41, "C16–C20": 1.51, "C20–O21": 1.32, "C20–C22": 1.37, "C22–C24": 1.46, "C24–C25": 1.51, "C24–O29": 1.43, "C30–C34": 1.5, "Mo1–O35": 2.06, "C34–O35": 1.3, "C34–C36": 1.4, "C36–C38": 1.4, "C38–C39": 1.5, "Mo1–O43": 2.07, "C38–O43": 1.32}, "bader_charge_e": -2.75, "bader_charges_e": {"Mo1": 1.27, "C2": -0.03, "C6": 0.26, "O7": -1.08, "C8": -0.17, "C10": 0.28, "C11": -0.0, "O15": -1.08, "C16": 0.03, "C20": 0.63, "O21": -1.15, "C22": -0.06, "C24": 0.22, "C25": 0.0, "O29": -1.09, "C30": 0.02, "C34": 0.71, "O35": -1.14, "C36": -0.04, "C38": 0.64, "C39": 0.0, "O43": -1.17}, "work_function_eV": {"the_layer_alone": 3.69, "with_it": 3.23}, "wavenumbers_cm-1": "127i 34 68 92 93 102 112 112 120 125 129 146 162 165 173 182 184 197 197 210 213 215 217 224 243 250 258 261 272 280 282 290 310 331 333 383 388 411 421 428 446 465 467 485 492 500 542 552 568 576 614 628 633 652 705 728 784 804 813 823 912 916 920 930 959 967 971 989 997 998 1007 1008 1010 1015 1029 1037 1053 1121 1170 1172 1193 1193 1229 1259 1312 1327 1328 1337 1338 1342 1343 1348 1367 1368 1372 1390 1414 1415 1416 1420 1426 1432 1447 1458 1469 1501 1517 1532 2505 2646 2665 2901 2924 2931 2933 2936 2940 2955 2977 2992 2996 3005 3021 3023 3034 3039 3044 3076 3094", "to_the_nearest_spectators_Å": ["H9–H(l) 1.77", "O21–H(l) 1.93", "H3–H(l) 2.09"], "structure_Å": "Mo1 0.00 0.00 2.04; C2 2.56 -3.57 2.62; H3 3.43 -3.75 1.91; H4 2.28 -4.54 3.05; H5 3.02 -2.93 3.39; C6 1.38 -2.85 2.02; O7 1.54 -1.46 2.12; C8 0.09 -3.47 2.31; H9 0.12 -4.36 2.95; C10 -1.19 -2.90 2.07; C11 -2.39 -3.54 2.73; H12 -2.73 -2.90 3.56; H13 -3.30 -3.63 2.08; H14 -2.16 -4.54 3.11; O15 -1.38 -1.51 2.02; C16 0.19 5.24 4.49; H17 -0.74 4.76 4.84; H18 -0.05 6.29 4.26; H19 0.92 5.22 5.30; C20 0.70 4.51 3.27; O21 -0.15 4.48 2.26; C22 1.94 3.94 3.25; H23 2.60 4.09 4.11; C24 2.39 3.02 2.21; C25 3.27 1.91 2.73; H26 4.05 2.35 3.38; H27 2.70 1.17 3.31; H28 3.86 1.33 1.97; O29 1.26 2.53 1.48; C30 0.94 1.40 6.08; H31 1.85 1.95 5.82; H32 0.39 1.96 6.84; H33 1.25 0.43 6.49; C34 0.12 1.19 4.83; O35 0.63 0.37 3.97; C36 -1.11 1.84 4.67; H37 -1.48 2.41 5.52; C38 -1.93 1.84 3.53; C39 -3.29 2.46 3.62; H40 -3.28 3.35 4.27; H41 -3.65 2.73 2.62; H42 -4.00 1.74 4.05; O43 -1.58 1.30 2.39; Mo(s) 0.82 1.21 -0.04; Mo(s) 1.72 -1.26 0.03; Mo(s) -1.90 1.33 0.06; Mo(s) -1.10 -1.30 -0.07; Mo(s) 2.58 -3.81 0.01; Mo(s) -0.12 -3.84 0.08; Mo(s) 0.00 3.85 0.26; Mo(s) 2.63 3.80 0.05; Mo(s) 3.60 1.25 -0.10; H(l) -0.26 -6.02 2.50; H(l) -1.56 5.77 1.99; H(l) 5.41 -4.41 2.05"}}, "notes": ["The two faces' tops are bound in unlike ways, so their difference includes a change of path.", "In RPBE the reactant lies above the free molecule at this structure, so barriers and rates from that state mean little there."], "doubts": ["The barrier to getting through the layer from the gas has no estimate here, and may be what limits this step."], "run_times": ["a search for a fragment's layers with the learned potential PET-MAD (188 atoms): 8,677 s on 16 vCPUs (Intel Xeon).", "anneals by molecular dynamics, and relaxations with a learned potential, and not DFT (132 atoms): 119 s on one shared H100.", "relaxations with a learned potential, and not DFT (132 atoms): 1 s on one shared H100.", "rev-vdW-DF2 relaxation of a slab in our DFT code, 4 runs (132 atoms): 136 to 541 s each on 16 vCPUs (AMD EPYC, Intel Xeon).", "rev-vdW-DF2 single point on a slab in our DFT code, with a search for lower electronic states, 2 runs (132 atoms): 231 to 469 s each on 16 vCPUs (AMD EPYC, Intel Xeon).", "a search for a fragment's poses with the learned potential PET-MAD (143 atoms): 2,936 s on 16 vCPUs (AMD EPYC).", "a search for a step's saddles with the learned potential PET-MAD, 2 runs (143 to 175 atoms): 4,518 to 9,788 s each on 16 vCPUs (Intel Xeon).", "a search for a fragment's poses among spectators with the learned potential PET-MAD (175 atoms): 3,274 s on 16 vCPUs (AMD EPYC).", "rev-vdW-DF2 search for a saddle and its ends in our DFT code, with the learned potential PET-MAD choosing the steps (175 atoms): 7,802 s on 16 vCPUs (AMD EPYC).", "a run of our DFT code that needed more memory, 2 runs (132 to 175 atoms): 430 to 1,012 s each on 16 vCPUs (Intel Xeon).", "rev-vdW-DF2 single point on a slab in our DFT code, with a search for lower electronic states, 2 runs (132 to 175 atoms): 373 to 454 s each on 32 vCPUs (AMD EPYC).", "r²SCAN+rVV10 single point on a slab in our DFT code, with a search for lower electronic states, 2 runs (132 to 175 atoms): 299 to 940 s each on 16 vCPUs (AMD EPYC, Intel Xeon).", "optB88-vdW single point on a slab in our DFT code, with a search for lower electronic states, 2 runs (132 to 175 atoms): 196 to 244 s each on 16 vCPUs (Intel Xeon).", "RPBE single point on a slab in our DFT code, with a search for lower electronic states, 2 runs (132 to 175 atoms): 134 to 223 s each on 16 vCPUs (AMD EPYC, Intel Xeon).", "rev-vdW-DF2 force constants of an adsorbate by finite differences in our DFT code, 8 runs (175 atoms): 1,496 to 5,272 s each on 16 vCPUs (AMD EPYC, Intel Xeon)."]}